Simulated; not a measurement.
{"formula": "Ca3Pt3Ga8", "space_group": "C2/m", "property": "Bader charges", "method": {"name": "r²SCAN, with Bader's analysis of the density", "program": "our DFT code", "known_error": "In our tests on over 100 crystals, our DFT code's and VASP's mean charges of an element differed by 0.01 e in the median, and by about 0.3 e at most, in perchlorates, where our DFT code's match a calculation with all the electrons."}, "notes": ["Sites are numbered by element in the order of the structure's list, and are given only where an element's atoms differ by 0.05 e or more.", "A Bader charge is not an oxidation state: in a salt it's usually smaller, and in an alloy it also counts how the atoms share the space.", "Our own script averages the atoms' charges, and gives any maximum of the density on a bond between two like atoms of a non-metal or metalloid to those atoms.", "Electrons between the atoms, as in an electride, count as an atom's unless the density has a maximum there.", "The values leave out spin–orbit coupling."], "structure": {"cell": {"a": 15.658, "b": 4.361, "c": 9.091, "beta": 124.13}, "sites": [["Ca", "2a", 0, 0, 0], ["Ca", "4i", 0.2891, 0, 0.2964], ["Pt", "2c", 0, 0, 0.5], ["Pt", "4i", 0.3474, 0, 0.9974], ["Ga", "4i", 0.1383, 0, 0.4246], ["Ga", "4i", 0.148, 0, 0.8582], ["Ga", "4i", 0.3448, 0, 0.7169], ["Ga", "4i", 0.4964, 0, 0.325]], "relaxed_in": "r²SCAN", "starting_structure": "a calculated one from the Alexandria database"}, "values": {"mean_charges_e": {"Ca": 1.37, "Pt": -1.47, "Ga": 0.04}, "charges_of_unlike_sites_e": {"Ca1": 1.42, "Ca2": 1.35, "Pt1": -1.43, "Pt2": -1.49, "Ga1": -0.25, "Ga2": 0.38, "Ga3": -0.29, "Ga4": 0.31}, "mean_basin_volumes_Å3": {"Ca": 13.1, "Pt": 25.9, "Ga": 17.5}}, "ground_state": {"method": "r²SCAN", "program": "our DFT code", "energy_above_hull_meV_per_atom": 29, "magnetic_order": "none"}, "run_times": {"this_property": ["Our DFT code, r²SCAN single point with Bader charges (14 atoms, 400 k-points): 57 s on 16 vCPUs (Intel Xeon)."]}}